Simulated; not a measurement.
{"formula": "Ca5Au10Cd2", "space_group": "Cmce", "property": "Mössbauer parameters", "of": {"nucleus": "197Au"}, "method": {"name": "r²SCAN", "program": "dft", "known_error": "Those of linear gold(I) were 11 to 38% too small, and those of square-planar gold(III) up to 1.9 mm/s off, most of all where the measured one is near zero."}, "notes": ["Spin–orbit coupling is left out, which can move the gradients at and beside Au. In our tests it moved some heavy elements' by next to nothing, and Bi's in Bi₂Se₃ by over half.", "Where the asymmetry is near 1, the signs and Vzz's axis say little.", "The line was fitted to shifts from −1.47 to +2.45 mm/s, so one outside that range may be further off."], "caution": "Some of these results are doubtful; see the notes after them.", "structure": {"cell": {"a": 13.914, "b": 10.155, "c": 10.266}, "sites": [["Ca", "4a", 0, 0, 0], ["Ca", "8d", 0.3029, 0, 0], ["Ca", "8f", 0, 0.1925, 0.2998], ["Au", "8f", 0, 0.1023, 0.5959], ["Au", "16g", 0.1448, 0.0336, 0.7889], ["Au", "16g", 0.1453, 0.2118, 0.0116], ["Cd", "8e", 0.25, 0.2177, 0.25]], "relaxed_in": "r²SCAN", "starting_structure": "a calculated one from the Open Quantum Materials Database"}, "values": {"sites": {"Au1": {"isomer_shift_mm_per_s": null, "quadrupole_splitting_mm_per_s": 0.68, "Vzz_1e21_V_per_m2": 6.09, "asymmetry": 0.6, "Vzz_axis": "along its bonds to Au and Ca"}, "Au2": {"isomer_shift_mm_per_s": null, "quadrupole_splitting_mm_per_s": 1.55, "Vzz_1e21_V_per_m2": 13.9, "asymmetry": 0.55, "Vzz_axis": "towards a neighbouring Ca"}, "Au3": {"isomer_shift_mm_per_s": null, "quadrupole_splitting_mm_per_s": 1.64, "Vzz_1e21_V_per_m2": 13.8, "asymmetry": 0.89, "Vzz_axis": "towards a neighbouring Ca"}}}, "ground_state": {"method": "r²SCAN", "program": "dft", "energy_above_hull_meV_per_atom": 0, "magnetic_order": "none"}, "notes_on_the_results": {"notes": ["The parameters are for atoms at rest. Velocities are for the γ ray of 77.3 keV. The splitting has the sign of eQVzz, for the ground level's tabulated quadrupole moment Q of +547 mb (Stone, IAEA, INDC(NDS)-0833, 2021). A site's number counts its element's sites in the structure's order.", "At Au1 the isomer shift comes out as +4.14 mm/s.", "At Au1, a coarser mesh of k-points changes the quadrupole splitting by 0.09 mm/s.", "At Au2 the isomer shift comes out as +4.64 mm/s.", "At Au3 the isomer shift comes out as +4.88 mm/s.", "At Au3, a coarser mesh of k-points changes the quadrupole splitting by 0.08 mm/s.", "By Löwdin's projections in the DFT code, Au1's d orbitals hold 9.73 electrons, and dxy + dx²−y² − (dxz + dyz)/2 − dz² is −0.01, with z along the axis of Vzz; Au2's d orbitals hold 9.75 electrons, and dxy + dx²−y² − (dxz + dyz)/2 − dz² is +0.01, with z along the axis of Vzz; Au3's d orbitals hold 9.75 electrons, and dxy + dx²−y² − (dxz + dyz)/2 − dz² is +0.01, with z along the axis of Vzz. These counts move charge from anions to cations, so they compare only between sites with like neighbours, and to about 0.03 electron. A positive imbalance makes Vzz more positive, but uneven p orbitals, which aren't counted, often outweigh it.", "The isomer shift is against a source in Pt, from the density at the nucleus by a straight line that is fitted to the measured shifts of 12 sites. It misses those by nearly a fifth of their range, so the shift isn't given as a value."]}, "run_times": {"this_property": ["r²SCAN single point with electric field gradients (34 atoms, 144 k-points): 34 s on 16 vCPUs (Intel Xeon).", "r²SCAN single point with electric field gradients on a coarser k-mesh as a check (34 atoms, 72 k-points): 3.2 min on 4 vCPUs (Intel Xeon).", "r²SCAN single point (34 atoms, 128 k-points): 2.3 min on 16 vCPUs (Intel Xeon).", "Together these used 59 vCPU-minutes."]}}